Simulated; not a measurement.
{"formula": "MgCdS2", "space_group": "P3m1", "property": "Pockels effect", "method": {"name": "r²SCAN perturbation theory for χ⁽²⁾, the Raman tensors, the Born charges and the vibrations at Γ, in a clamped cell at 0 K and at low optical frequency", "program": "The DFT code, with our own scripts for combining those by Veithen, Gonze and Ghosez's formula", "known_error": "In our tests on ten bulk crystals with gaps over 1.5 eV in r²SCAN, a main entry was typically 16% from the measured one and 0.6 to 1.3 times it, but three or four times off against films of AlN and GaN, and other entries were rougher."}, "notes": ["r is in Voigt's notation, with x along a and z along c. Symmetry gives the entries that aren't listed, and all change sign in the inverted crystal.", "Each largest value is over all polarisations of the light and directions of the field. The field's sense, which isn't given, is the one that makes r positive, and its parts' signs follow that.", "A field E changes the refractive index n by −n³rE/2.", "The remaining notes are on the crystal's structure and ground state.", "The gap in r²SCAN is typically 20 to 30% too narrow, by our tests."], "values": {"largest_r_pm_per_V": 1.89, "largest_n3r_pm_per_V": 18.0, "largest_n3r_over_the_permittivity_along_the_field_pm_per_V": 2.44, "of_the_largest_r": {"light_polarised": "at θ = 74° from z and φ = 30° from x", "field": "at θ = 70° from z and φ = 30° from x", "electrons_part_pm_per_V": 0.98, "ions_part_pm_per_V": 0.91, "clamped_permittivity_along_the_field": 7.39, "vibrations_that_give_most": [{"frequency_cm-1": 245, "part_pm_per_V": 0.35, "kinetic_energy": "81% on S and 19% on Cd"}, {"frequency_cm-1": 65, "part_pm_per_V": 0.26, "kinetic_energy": "43% on S, 32% on Mg and 25% on Cd"}, {"frequency_cm-1": 325, "part_pm_per_V": 0.19, "kinetic_energy": "56% on Mg and 44% on S"}]}, "r_pm_per_V": {"r22": 1.55, "r13": -0.75, "r33": 0.7, "r51": -0.65}, "electrons_parts_pm_per_V": {"r22": 0.77, "r13": -0.42, "r33": 1.0, "r51": -0.42}, "ions_parts_pm_per_V": {"r22": 0.79, "r13": -0.33, "r33": -0.3, "r51": -0.23}, "refractive_indices_for_light_polarised": {"across c": 2.118, "along c": 2.126}}, "structure": {"cell": {"a": 4.093, "c": 6.627}, "sites": [["Mg", "1a", 0, 0, 0], ["Cd", "1b", "1/3", "2/3", 0.4938], ["S", "1a", 0, 0, 0.6296], ["S", "1b", "1/3", "2/3", 0.1094]], "relaxed_in": "r²SCAN", "starting_structure": "a calculated one from the Open Quantum Materials Database"}, "ground_state": {"method": "r²SCAN", "program": "dft", "energy_above_hull_meV_per_atom": 16, "magnetic_order": "none"}, "notes_on_the_results": {"notes": ["The electrons' response keeps r²SCAN's own gap, which is about 2.5 eV on its k-mesh, though a mesh can miss the band edges. The cell is clamped, as above its acoustic resonances, so the part that a piezoelectric strain adds is left out.", "The product n³r is largest for about the same light and field as r.", "The ratio of n³r to the clamped permittivity along the field is largest for about the same light and field as r."]}, "run_times": {"this_property": ["r²SCAN DFPT Raman tensors and χ⁽²⁾ with their ground state (4 atoms, 144 k-points, 600-point k-mesh for the density and further k-points of its own for the field's response): 30 s on 16 vCPUs (AMD EPYC).", "r²SCAN DFPT Γ-point phonons, permittivity and Born charges with their ground state (4 atoms, 196 k-points, further k-points of its own for the field's response): 1.9 min on 4 vCPUs (Intel Xeon).", "Together these used 16 vCPU-minutes."]}}